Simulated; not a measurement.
{"formula": "BaAg(CO3)2", "space_group": "C2/c", "property": "band gap and magnetic moments under pressure", "method": {"name": "r²SCAN, from cells of slightly less and more volume with the shape and atoms relaxed, at 0 K", "program": "dft", "known_error": "In our tests of r²SCAN on nine mostly stiff crystals without moments, the gap's dE/d ln V was on average 1.0 eV from the measured one and its dE/dP 7 meV per GPa, though a soft crystal's error per GPa can be many times that, and those tests say nothing of a magnet's slopes."}, "notes": ["The remaining notes are on the crystal's structure and ground state.", "r²SCAN can choose the wrong magnetic order, or give one to a crystal that really has none."], "caution": "Some of these results are doubtful; see the notes after them.", "structure": {"cell": {"a": 8.801, "b": 9.306, "c": 6.507, "beta": 104}, "sites": [["Ag", "4e", 0, 0.1065, 0.25], ["Ba", "4e", 0, 0.6662, 0.25], ["C", "8f", 0.2224, 0.3682, 0.3239], ["O", "8f", 0.1383, 0.5775, -0.0655], ["O", "8f", 0.1383, 0.0863, 0.6731], ["O", "8f", 0.1776, 0.2566, 0.201]], "relaxed_in": "r²SCAN", "starting_structure": "a calculated one from the Alexandria database"}, "values": {"gap_slope_with_pressure_meV_per_GPa": 0.9, "gap_slope_with_log_volume_eV": -0.05, "least_direct_gap_slope_with_log_volume_eV": -0.25, "log_moment_slope_with_log_volume": -0.05, "hydrostatic_bulk_modulus_GPa": 51.4}, "ground_state": {"method": "r²SCAN", "program": "dft", "energy_above_hull_meV_per_atom": 34, "band_gap_eV": 0.53, "magnetic_order": "antiferromagnetic"}, "notes_on_the_results": {"notes": ["With 2% less and more volume (steps of 0.02 in ln V), and the shape and atoms relaxed, in the same magnetic order, the pressure changes by +1.14 and −0.92 GPa, which is a bulk modulus of 51.4 GPa. Each 1% of volume changes a by 0.14%, b by 0.20% and c by 0.54%, and the angles too.", "The r²SCAN gap changes by +1 meV when squeezed and by −1 meV when stretched, so dE/d ln V is −0.05 eV and dE/dP is 0.9 meV per GPa.", "The least direct gap changes by +5 meV when squeezed and by −5 meV when stretched, so its dE/d ln V is −0.25 eV and its dE/dP is 4.8 meV per GPa.", "The integral of the spin density's size, which is 0.10 μB per atom, changes by +0.03% when squeezed and by −0.15% when stretched, so d ln m/d ln V is −0.05.", "A slope of under 1 eV in the volume is within the method's error, so even its sign is unsure.", "The remaining notes are on the crystal's structure and ground state.", "The crystal's relaxation moved far from the starting structure.", "Without a U, the gap in r²SCAN of a compound with moments on an open d shell can be several times too narrow."]}, "run_times": {"this_property": ["r²SCAN relaxation in a fixed cell, 9 runs (40 atoms, 72 k-points, spin-polarised): from 49 s (3 steps) to 95 s (5 steps) on 16 vCPUs (AMD EPYC), summing to 10 min.", "r²SCAN single point with band energies, 3 runs (40 atoms, 72 k-points, spin-polarised): from 50 s (bands at 30 k-points) to 64 s (bands at 74 k-points) on 16 vCPUs (AMD EPYC), summing to 2.8 min.", "Together these used 3.4 vCPU-hours."]}}